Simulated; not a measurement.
{"formula": "HfTi2S", "space_group": "Cmcm", "property": "optical response and colour of a metal", "method": {"name": "r²SCAN", "program": "dft", "known_error": "In our tests on 21 metals, its reflectance near 633 nm missed the measured one by 4 percentage points in the median, but by 19 to 28 in copper, TiN and AuAl₂, and in an earlier test by 38 in VN."}, "notes": ["The spectrum is that of independent particles, without local fields or spin–orbit coupling. The free electrons' damping isn't calculated, but taken as 0.1 eV. The transitions between bands are smeared by 0.1 eV, and their lifetimes, which would smooth peaks and dips, are left out.", "A reflectance is a flat surface's at normal incidence, and the colour is that of its mirror reflection in daylight. They and ε are means over polarisations. The film is free-standing and has that mean ε, and the sunlight is AM1.5G. The sphere is far smaller than the wavelength, and a value for a range is a mean over photon energy.", "The lowest plasmon is taken as the first energy at which ε₁ rises through zero with an ε₂ under 2, or under 5 if that zero is sharp. The strongest peak of energy loss can lie far higher. Over 8 eV ε₁ often grazes zero, so the plasmon can be many eV wide, and another zero could have counted. Its energy hasn't been tested against measurement."], "values": {"unscreened_plasma_energy_of_free_electrons_eV": 2.65, "least_unscreened_plasma_energy_over_polarisations_eV": 2.48, "polarisation_of_plasmon_and_onset": "along c", "lowest_plasmon_eV": 20.28, "interband_onset_eV": null, "reflectance_percent": {"450 nm": 48, "550 nm": 51, "633 nm": 52, "650 nm": 53}, "permittivity_at_633_nm": {"ε1": 2.5, "ε2": 20}, "interband_ε2": {"0.5 eV": 60, "0.75 eV": 51, "1 eV": 38, "1.25 eV": 32, "1.5 eV": 28, "2 eV": 20, "3 eV": 16, "5 eV": 8.9}, "colour_CIELAB": {"L*": 77, "a*": 0, "b*": 3, "C*": 3}, "sunlight_absorbed_by_an_opaque_piece_percent": 44, "daylight_through_a_10_nm_film_percent": 23, "width_of_hyperbolic_range_eV": 0.0, "absorption_of_a_small_sphere_in_water_um2_per_um3": {"400 to 700 nm": 13, "700 to 1350 nm": 4.8}, "mean_interband_ε2_from_800_to_2500_nm": 41}, "structure": {"cell": {"a": 3.453, "b": 9.607, "c": 7.759}, "sites": [["Hf", "4c", 0, 0.0511, 0.25], ["Ti", "8f", 0, 0.356, 0.0469], ["S", "4c", 0, 0.7654, 0.25]], "relaxed_in": "r²SCAN", "starting_structure": "a calculated one from the Alexandria database"}, "ground_state": {"method": "r²SCAN", "program": "dft", "energy_above_hull_meV_per_atom": 0, "magnetic_order": "none"}, "notes_on_the_results": {"notes": ["The free electrons' plasma energy is 2.65 eV (2.6 along a, 2.5 along b and 2.8 along c). The plasmon is given for light polarised along c, where the crystal conducts best. That polarisation's ε₁ first rises through zero at 0.41 eV, but with an ε₂ of 57 that is too damped to count as a plasmon. The lowest zero that is sharp, or has little loss, is the plasmon at 20.28 eV.", "For light polarised along c, the ε₂ of the transitions between bands is already over 1 at 0.3 eV, the lowest energy that is looked at, so no onset is given. A clear window, in which it stays under 1 just above the plasmon, is looked for only where the plasmon lies under 5 eV.", "At 633 nm, by axis, ε is 1.3 + 18i along a, −0.97 + 23i along b and 7.3 + 19i along c. Depending on the polarisation, it reflects 51% along a, 57% along b and 49% along c, a contrast of 8 points.", "The absorption of a small sphere of it in water has no strong, clear peak between 0.5 and 5 eV, but rises to 57 μm² per μm³ by 5 eV. The sphere's plasmon needs ε₁ near −3.5 and a small ε₂.", "From 1.58 eV to 2.78 eV, ε₁ is negative for one polarisation and positive for another, and that is the widest of several such stretches. But to count as hyperbolic it has to be larger in size than ε₂ in both, and no such range is 0.05 eV wide. Within that stretch it comes nearest at 2.40 eV, where ε is 2.4 + 16i along a, −2.6 + 18i along b and 5.4 + 20i along c."]}, "run_times": {"this_property": ["r²SCAN single point with independent-particle optics (8 atoms, 432 k-points, 216-point k-mesh for the optics, 127 bands, k·p interpolation between the k-points): 96 s on 4 vCPUs (AMD EPYC)."]}}